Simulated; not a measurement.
{"material": "Pm-3m NiAl(110) on P6₃/mcm Zr₅Si₃(10-10)", "family": "joints between two conductors", "design": {"substrate": "Zr5Si3", "film": "NiAl", "fit": 1}, "method": "One abrupt interface between two stoichiometric slabs in vacuum, at 0 K, with the film strained to the substrate. Indices are on the axes of each space group's standard setting. Each crystal was relaxed beforehand in r²SCAN+rVV10 in VASP. The learned potential PET-MAD ranked its faces and endings, and with D3 chose the arrangement, and but for magnetic metals and some other magnets set the film's thinning and inner displacements and each slab's far face, which DFT holds as they are. r²SCAN+rVV10 in our DFT code (PAW, 480 eV, dipole correction) relaxed up to 6 Å on each side of the interface, and the same atoms of each slab alone, for up to three pairs of endings. The values are those of the pair with the highest work of separation less the cost of its two cuts, which is the potential's less what the bare slabs gain in DFT.", "check_against_measurements": {"summary": "The works were compared with published values for 30 pairs. The 6 pairs of solid elements, whose values rest on estimated surface energies, were 0.27 J/m² off (root mean square), but the 24 of a metal on a carbide, nitride or boride, mostly measured as liquid drops and then raised by 28% (the median by which the solid metals' calculated surface energies exceed their liquids' measured surface tensions), were 1.3 J/m² too high on average, and their differences hardly beat predicting none (1.15 against 1.26 J/m²). The work functions of 41 faces, nearly all of elements, were 0.31 eV off, and 0.11 eV too low on average. Works between other compounds, and the distance, are unchecked. About a fifth of the library was added after this comparison: most of its magnets, ordered alloys and semimetals, every crystal of over 24 atoms, and those with Pr, Nd or a noble gas.", "properties": {"work of separation": {"bar": "missed, with an error in a change of 1.18 J/m², against a bar of 0.45 and 1.44 for predicting no change", "least_change_taken_as_resolved": "1.45 J/m²"}, "contact potential": {"bar": "missed, with an error in a change of 0.41 eV, against a bar of 0.30 and 0.82 for predicting no change", "least_change_taken_as_resolved": "0.45 eV"}}}, "warnings": ["Nothing tests how far the two crystals would react in time, or whether this interface could be grown. Other faces, endings or oxygen contents can give very different values."], "substrate": {"formula": "Zr5Si3", "space_group": "P6_3/mcm", "lattice_lengths_A": [7.985, 7.985, 5.552], "face": "(10-10)", "cells_in_the_ending": 1, "outer_planes_before_relaxing": "Zr₂, Zr₂ at 0.5 Å, Si₂ at 0.9 Å, Si₂ at 2.5 Å", "on_the_relaxed_bare_face": "each element's outermost atom lies at a depth of 0.0 Å for Zr and 0.6 Å for Si", "bare_work_function_eV": 3.58}, "film": {"formula": "NiAl", "space_group": "Pm-3m", "lattice_lengths_A": [2.857, 2.857, 2.857], "face": "(110)", "cells_in_the_ending": 1, "outer_planes_before_relaxing": "NiAl, NiAl at 2.0 Å", "on_the_relaxed_bare_face": "each element's outermost atom lies at a depth of 0.0 Å for Al and 0.2 Å for Ni", "note": "The lattice lengths are the unstrained crystal's, and the bare levels the strained film's.", "bare_work_function_eV": 4.83}, "fit": "4 cells of NiAl(110) on 1 of Zr₅Si₃(10-10), with [001] along [0001], in 44.3 Å² and 80 atoms; the film is strained by −1.2% and −2.8% in the plane and +1.5% along its normal", "values": {"work_of_separation_J_per_m2": 3.31, "shortest_distance_across_A": 2.63, "contact_potential_eV": 1.25}, "standard_errors": {"work_of_separation_J_per_m2": 0.07, "contact_potential_eV": 0.43, "shortest_distance_across_A": 0.12}, "definitions": {"work_of_separation_J_per_m2": "The energy to part the interface into two relaxed slabs, with the film still strained.", "shortest_distance_across_A": "The shortest distance between an atom of the substrate and one of the film.", "contact_potential_eV": "The film's work function less the substrate's, on the bare faces that join.", "standard_errors": "Rough allowances for tied endings, a field in a slab, charge in r²SCAN's bands or a semimetal's gap on the k-mesh. They aren't statistical, and leave out the method's own error."}, "search": ["the learned potential PET-MAD, with D3's dispersion, relaxed 30 placings of 3 pairs of endings, and has a work of separation of 3.38 J/m² for this one", "Zr₅Si₃ ends, before relaxing and in one cell of its face, in Zr₂, Zr₂ at 0.5 Å, Si₂ at 0.9 Å, Si₂ at 2.5 Å", "NiAl ends, before relaxing and in one cell of its face, in NiAl, NiAl at 2.0 Å"], "other_endings": ["in the same DFT with Zr₅Si₃ ending in Si₂, Zr₂ at 0.4 Å, Zr₂ at 0.9 Å, Zr₂Si₂ at 2.7 Å, which ranks 0.11 J/m² behind: contact potential +0.40 eV and work of separation 3.17 J/m², with a bare work function of 4.43 eV for Zr₅Si₃ and Ni–Si nearest across (its joined cell's furthest atom, of Zr, moved 0.15 Å)", "in the same DFT with Zr₅Si₃ ending in Zr₂Si₂, Zr₂ at 1.8 Å, Zr₂ at 2.3 Å, Si₂ at 2.7 Å, which ranks 0.32 J/m² behind: contact potential +1.10 eV and work of separation 3.02 J/m², with a bare work function of 3.73 eV for Zr₅Si₃ and Ni–Si nearest across (its joined cell's furthest atom, of Al, moved 0.31 Å)", "another pair of endings ties with the first, in this ranking or in the potential's alone, so its values could have come first"], "bonding": "shortest distance across 2.63 Å (Ni–Zr, the film's atom first); contacts within 1.17 times their covalent radii and 0.7 Å of both atoms' shortest: Ni–Zr 13.5 per nm² at 2.63–2.85 Å, Al–Zr 18.0 per nm² at 2.86–3.18 Å", "structure": {"cell_A": [[5.552, 0.0, 0.0], [0.0, 7.985, 0.0], [0.0, 0.0, 38.4]], "symbols": "Zr Zr Si Si Zr Zr Zr Zr Si Si Si Si Zr Zr Zr Zr Zr Zr Si Si Zr Zr Zr Zr Si Si Si Si Zr Zr Zr Zr Ni Al Ni Al Ni Al Ni Al Ni Al Ni Al Ni Al Ni Al Ni Al Ni Al Ni Al Ni Al Ni Al Ni Al Ni Al Ni Al Ni Al Ni Al Ni Al Ni Al Ni Al Ni Al Ni Al Ni Al", "substrate_atoms": 32, "positions_from_the_learned_potential_A": [[4.16, 6.16, 7.0], [1.39, 1.83, 7.01], [4.17, 0.91, 7.0], [1.38, 7.08, 7.0], [4.16, 2.98, 8.66], [1.39, 5.0, 8.66], [0.0, 7.99, 9.28], [2.78, 0.0, 9.27], [1.39, 2.44, 9.6], [4.16, 5.55, 9.6], [4.17, 1.56, 11.16], [1.39, 6.42, 11.15], [0.0, 3.99, 11.53], [2.78, 3.99, 11.53], [1.39, 1.01, 12.08], [4.16, 6.97, 12.08], [4.16, 2.03, 13.84], [1.39, 5.96, 13.84], [4.16, 4.88, 13.84], [1.39, 3.11, 13.84], [4.16, 6.97, 15.58], [1.39, 1.01, 15.58], [0.0, 4.0, 16.11], [2.78, 3.99, 16.12], [1.39, 6.47, 16.52], [4.17, 1.51, 16.52], [4.16, 5.59, 18.02], [1.39, 2.4, 18.02], [0.0, 0.0, 18.57], [2.78, 0.01, 18.56], [1.39, 5.0, 18.82], [4.17, 2.99, 18.81], [1.41, 2.01, 31.24], [2.8, 4.01, 31.4], [1.41, 4.01, 29.24], [2.8, 2.01, 29.29], [1.41, 2.01, 27.24], [2.8, 4.01, 27.23], [1.41, 4.02, 25.22], [2.8, 2.0, 25.2], [1.41, 2.02, 23.15], [2.8, 4.01, 23.2], [1.41, 4.01, 21.22], [2.74, 1.99, 21.08], [1.41, 6.01, 31.24], [2.8, 0.02, 31.4], [1.41, 0.01, 29.24], [2.8, 6.0, 29.29], [1.41, 6.0, 27.24], [2.8, 0.02, 27.23], [1.41, 0.02, 25.17], [2.8, 6.01, 25.2], [1.41, 6.01, 23.18], [2.8, 0.01, 23.12], [1.4, 7.92, 21.04], [2.85, 6.03, 21.07], [4.19, 2.01, 31.24], [0.02, 4.01, 31.4], [4.18, 4.01, 29.24], [0.02, 2.01, 29.29], [4.19, 2.01, 27.24], [0.02, 4.01, 27.23], [4.18, 4.0, 25.22], [0.02, 2.0, 25.2], [4.18, 2.0, 23.17], [0.02, 4.01, 23.2], [4.18, 4.0, 21.21], [0.07, 1.99, 21.08], [4.19, 6.01, 31.24], [0.02, 0.02, 31.4], [4.18, 0.01, 29.24], [0.02, 6.0, 29.29], [4.19, 6.0, 27.24], [0.02, 0.02, 27.23], [4.18, 0.01, 25.17], [0.02, 6.01, 25.2], [4.18, 5.99, 23.16], [0.02, 0.01, 23.12], [4.18, 0.1, 21.03], [5.53, 6.03, 21.09]], "relaxed_positions_A": [[4.16, 6.16, 7.0], [1.39, 1.83, 7.01], [4.17, 0.91, 7.0], [1.38, 7.08, 7.0], [4.16, 2.98, 8.66], [1.39, 5.0, 8.66], [0.0, 7.99, 9.28], [2.78, 0.0, 9.27], [1.39, 2.44, 9.6], [4.16, 5.55, 9.6], [4.17, 1.56, 11.16], [1.39, 6.42, 11.15], [0.0, 3.99, 11.53], [2.78, 3.99, 11.53], [1.39, 1.01, 12.08], [4.16, 6.97, 12.08], [4.16, 2.03, 13.84], [1.39, 5.96, 13.84], [4.16, 4.88, 13.84], [1.39, 3.11, 13.84], [4.17, 6.98, 15.57], [1.39, 1.01, 15.57], [0.0, 4.0, 16.13], [2.78, 3.99, 16.13], [1.39, 6.47, 16.53], [4.17, 1.51, 16.52], [4.16, 5.6, 18.04], [1.39, 2.39, 18.04], [0.0, 0.0, 18.6], [2.78, 0.01, 18.6], [1.39, 4.97, 18.84], [4.16, 3.01, 18.83], [1.41, 2.01, 31.31], [2.79, 4.01, 31.47], [1.41, 4.0, 29.31], [2.79, 2.01, 29.36], [1.41, 2.01, 27.31], [2.79, 4.0, 27.3], [1.41, 4.02, 25.28], [2.79, 2.0, 25.24], [1.4, 2.02, 23.18], [2.8, 4.0, 23.26], [1.41, 4.03, 21.29], [2.74, 1.99, 21.09], [1.41, 6.0, 31.31], [2.79, 0.02, 31.47], [1.41, 0.01, 29.31], [2.79, 6.0, 29.36], [1.41, 6.0, 27.31], [2.79, 0.01, 27.3], [1.41, 0.02, 25.2], [2.8, 6.01, 25.24], [1.41, 6.01, 23.18], [2.79, 0.01, 23.14], [1.4, 7.91, 21.08], [2.85, 6.01, 21.07], [4.18, 2.01, 31.31], [0.02, 4.01, 31.47], [4.18, 4.0, 29.31], [0.02, 2.01, 29.36], [4.18, 2.01, 27.31], [0.02, 4.0, 27.3], [4.18, 3.99, 25.29], [0.02, 2.0, 25.25], [4.18, 2.0, 23.18], [0.02, 4.0, 23.26], [4.18, 3.98, 21.29], [0.07, 1.99, 21.08], [4.18, 6.0, 31.31], [0.02, 0.02, 31.47], [4.18, 0.01, 29.31], [0.02, 6.0, 29.36], [4.18, 6.0, 27.31], [0.02, 0.01, 27.3], [4.18, 0.0, 25.2], [0.02, 6.01, 25.24], [4.18, 5.99, 23.18], [0.02, 0.01, 23.14], [4.18, 0.1, 21.07], [5.51, 6.01, 21.09]], "largest_force_eV_per_A": 0.018}, "run_times": ["structure search with the learned potential PET-MAD and D3 (80 atoms): 139 s on 16 vCPUs (AMD EPYC).", "r²SCAN+rVV10 relaxation of a slab in our DFT code, 7 runs (32 to 80 atoms): 23 to 453 s each on 16 vCPUs (AMD EPYC, Intel Xeon).", "r²SCAN+rVV10 single point of a slab in our DFT code, 7 runs (32 to 80 atoms): 19 to 170 s each on 16 vCPUs (AMD EPYC, Intel Xeon)."]}